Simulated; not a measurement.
{"formula": "RbKSrCl4", "space_group": "I4mm", "property": "spin–orbit splittings at the band edges", "method": {"name": "r²SCAN with spin–orbit coupling", "program": "dft", "known_error": "In our tests on 11 semiconductors with no atom heavier than tellurium, r²SCAN's split-off energies were typically 5% under the measured ones (in Carrier and Wei, arXiv:cond-mat/0403409), while its gaps are usually too narrow, and its spin splittings have had only one test against measurement (Sakano et al., arXiv:1205.3005)."}, "notes": ["The bands, and so the gap, were made self-consistent with spin–orbit coupling, with no atom moved.", "Coordinates of k are in the reciprocal axes of the conventional cell.", "The remaining notes are on the crystal's structure and ground state.", "The gap of a halide in r²SCAN+rVV10 is typically 25 to 35% too narrow, by our tests."], "structure": {"cell": {"a": 5.549, "c": 16.271}, "sites": [["Rb", "2a", 0, 0, 0], ["K", "2a", 0, 0, 0.2779], ["Sr", "2a", 0, 0, 0.637], ["Cl", "2a", 0, 0, 0.4632], ["Cl", "2a", 0, 0, 0.8096], ["Cl", "4b", 0, 0.5, 0.1407]], "relaxed_in": "r²SCAN+rVV10", "starting_structure": "a calculated one from the Alexandria database"}, "values": {"r²SCAN_gap_without_the_coupling_eV": 5.29, "r²SCAN_gap_with_the_coupling_eV": 5.29, "valence_top_at": "zone-boundary point k = (0.5, 0.5, 0)", "conduction_bottom_at": "Γ", "valence_spin_splitting_meV": 0, "valence_spin_splitting_coefficient_α_eV_Å": "under 0.05", "conduction_spin_splitting_meV": 0, "conduction_spin_splitting_coefficient_α_eV_Å": "under 0.05"}, "ground_state": {"method": "r²SCAN+rVV10", "program": "dft", "energy_above_hull_meV_per_atom": 115, "magnetic_order": "none"}, "notes_on_the_results": {"notes": ["Without the coupling, neither edge is a threefold level that lies clear of the other bands, so no split-off energy is given.", "Spins at the valence edge: the band's two branches lie within 1 meV of each other. Near the zone-boundary point k = (0.5, 0.5, 0) they have no splitting that is linear in k, or one with a coefficient under 0.05 eV Å. The fit gives about 0.007, which is too small to be resolved here.", "Spins at the conduction edge: the band's two branches lie within 1 meV of each other. Near Γ they have no splitting that is linear in k, or one with a coefficient under 0.05 eV Å."]}, "run_times": {"this_property": ["r²SCAN single point, 2 runs (7 atoms): 10 s (32 k-points) and 13 s (147 k-points) on 4 vCPUs (Intel Xeon).", "r²SCAN single point with band energies, 3 runs (7 atoms, 32 k-points): from 12 s (bands at 10 k-points) to 23 s (bands at 51 k-points) on 4 vCPUs (Intel Xeon), summing to 48 s.", "r²SCAN+SOC single point with band energies (7 atoms, 32 k-points, with a search for the band edges over many further k-points): 17 s on 16 vCPUs (Intel Xeon).", "Together these used 9.3 vCPU-minutes."]}}